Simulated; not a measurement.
{"formula": "GeAs2", "space_group": "Pbam", "property": "Seebeck coefficient against doping and temperature", "of": {"carriers": "holes"}, "method": {"name": "Boltzmann equation at a constant relaxation time, on HSE06's bands with spin–orbit coupling, as our own script fitted them to its levels and r²SCAN's", "program": "The DFT code and BoltzTraP2 26.3.1", "known_error": "In our tests on 16 doped crystals with gaps under 1 eV in r²SCAN, it missed 66 measured coefficients by 20 μV/K in the median, and nine in ten by under 70. Our checks add no k-points between the lines that a note describes, so a value can occasionally be off by several times what they show, above all where many bands cross near an edge, as in a supercell."}, "notes": ["Each mass is that of one parabolic band with as many holes and the same conductivity or Seebeck coefficient.", "The values without an axis are for grains of all orientations side by side.", "While one sign of carrier conducts, the coefficient depends on how the relaxation time changes with energy, and not on its length. The second set of values has scattering in proportion to the density of states, which in doped crystals missed measurements by more, nearly always falling short, and sometimes had the wrong sign.", "The highest power factor is sought among the dopings of 10¹⁷ to 10²¹ per cm³ that give the coefficient the carriers' own sign, and leave the Fermi level within 0.5 eV of the gap.", "Doping only moves the Fermi level in the static crystal's bands, which is crude at 10²¹ per cm³. Phonon drag and polarons are left out, and whether the crystal can be so doped or so heated isn't calculated."], "caution": "The crystal's structure or ground state is in some doubt; see the notes after the results.", "values": {"net_doping_per_cm3": [1e+18, 1e+19, 1e+20, 1e+21], "seebeck_coefficient_microvolt_per_K": {"300 K": [515, 323, 160, 27], "600 K": [618, 421, 229, 55], "900 K": [654, 463, 266, 81]}, "seebeck_coefficient_with_scattering_by_density_of_states_microvolt_per_K": {"300 K": [398, 210, 82, 42], "600 K": [539, 344, 171, 64], "900 K": [595, 416, 229, 75]}, "seebeck_coefficient_by_axis_microvolt_per_K": {"a": {"300 K": [481, 289, 128, 5], "600 K": [580, 383, 192, 32], "900 K": [623, 427, 232, 59]}, "b": {"300 K": [570, 377, 196, 12], "600 K": [642, 444, 245, 38], "900 K": [660, 468, 268, 62]}, "c": {"300 K": [553, 358, 181, 47], "600 K": [650, 452, 258, 76], "900 K": [679, 492, 295, 102]}}, "conductivity_over_relaxation_time_1e18_per_ohm_m_s": {"300 K": [0.05, 0.49, 4.5, 28], "600 K": [0.04, 0.39, 3.7, 26], "900 K": [0.034, 0.34, 3.2, 25]}, "conductivity_over_relaxation_time_by_axis_1e18_per_ohm_m_s": {"a": {"300 K": [0.085, 0.81, 6.2, 20], "600 K": [0.05, 0.49, 4.3, 19], "900 K": [0.036, 0.36, 3.3, 18]}, "b": {"300 K": [0.027, 0.27, 3.1, 25], "600 K": [0.029, 0.29, 3.0, 22], "900 K": [0.027, 0.27, 2.6, 19]}, "c": {"300 K": [0.038, 0.38, 4.0, 39], "600 K": [0.039, 0.39, 3.9, 38], "900 K": [0.039, 0.38, 3.8, 37]}}, "undoped_seebeck_coefficient_microvolt_per_K": {"600 K": -537, "900 K": -360}, "undoped_seebeck_coefficient_with_scattering_by_density_of_states_microvolt_per_K": {"600 K": -913, "900 K": -559}, "undoped_seebeck_coefficient_by_axis_microvolt_per_K": {"a": {"600 K": 62, "900 K": 66}, "b": {"600 K": -492, "900 K": -315}, "c": {"600 K": -809, "900 K": -531}}, "undoped_conductivity_over_relaxation_time_1e18_per_ohm_m_s": {"600 K": 4e-05, "900 K": 0.0045}, "undoped_conductivity_over_relaxation_time_by_axis_1e18_per_ohm_m_s": {"a": {"600 K": 2.8e-05, "900 K": 0.0027}, "b": {"600 K": 2.8e-05, "900 K": 0.0033}, "c": {"600 K": 6.5e-05, "900 K": 0.0075}}, "undoped_carriers_of_each_sign_per_cm3": {"600 K": 280000000000000.0, "900 K": 4e+16}, "fermi_level_below_the_valence_band_top_eV": {"300 K": [-0.08, -0.02, 0.06, 0.23], "600 K": [-0.23, -0.11, 0.02, 0.23], "900 K": [-0.41, -0.23, -0.04, 0.23]}, "conductivity_mass_in_electron_masses": {"300 K": [0.57, 0.58, 0.63, 1.0], "600 K": [0.71, 0.72, 0.75, 1.1], "900 K": [0.84, 0.84, 0.87, 1.1]}, "seebeck_mass_in_electron_masses": {"300 K": [1.2, 1.2, 1.4, 0.89], "600 K": [1.3, 1.3, 1.3, 0.93], "900 K": [1.2, 1.2, 1.2, 0.94]}, "highest_power_factor_over_relaxation_time_1e10_W_per_m_K2_s": {"300 K": 12, "600 K": 22, "900 K": 28}, "doping_at_that_power_factor_per_cm3": {"300 K": 1e+20, "600 K": 2e+20, "900 K": 3e+20}, "seebeck_coefficient_at_that_power_factor_microvolt_per_K": {"300 K": 138, "600 K": 171, "900 K": 180}, "gap_of_these_bands_eV": 1.24}, "structure": {"cell": {"a": 10.318, "b": 14.992, "c": 3.724}, "sites": [["Ge", "4g", 0.0835, 0.141, 0], ["Ge", "4h", 0.1993, 0.7672, 0.5], ["As", "4g", 0.1528, 0.2957, 0], ["As", "4g", 0.226, 0.5423, 0], ["As", "4h", 0.0576, 0.8985, 0.5], ["As", "4h", 0.1029, 0.6132, 0.5]], "relaxed_in": "r²SCAN+rVV10", "starting_structure": "a calculated one from the Materials Project"}, "ground_state": {"method": "r²SCAN+rVV10", "program": "dft", "energy_above_hull_meV_per_atom": 0, "magnetic_order": "none"}, "notes_on_the_results": {"notes": ["The bands are r²SCAN's, corrected by a fit to HSE06's own levels at 36 k-points. Near the edges the fit misses a point that is left out of it by about 4 meV, on average.", "The bands have a gap of 1.24 eV, against a gap of 0.96 eV in r²SCAN with spin–orbit coupling.", "The sums count the calculated bands' states within 1.2 eV of the band edges, with BoltzTraP2's limit on the Fermi function's argument (fd._FD_XMAX) set to 60. For the second set, our script finds the mean squared velocity at each energy in bins of 0.005 meV, on up to eight randomly shifted k-meshes.", "BoltzTraP2 interpolated the bands from 1,185 k-points that symmetry leaves distinct, and misses further points near the edges by about 1 meV. The crystal's lattice planes lie up to 15.0 Å apart, so each k-point near a band edge was put on a line of 16 across the zone, at right angles to those planes. As a check, the sums were repeated with lines of half as many, and with a Fourier series that is smoother from one line to the next, each time with other random shifts. That changes the given tables of Seebeck coefficients and conductivities by 4% or less, with a coefficient's size taken as at least 86 μV/K and at most 500.", "At 900 K and light doping, the undoped crystal's own electrons and holes shrink the second set's values. Those values then hang on the gap.", "The undoped values hang on the gap, and the coefficient above all on the assumption that electrons and holes have the same relaxation time. At 600 and 900 K they hold only for a perfect crystal, since a real one's defects can outnumber so few carriers. At 300 K so few carriers cross the gap that they aren't given.", "The remaining notes are on the crystal's structure and ground state.", "At its size, the gap in r²SCAN+rVV10 is typically 20 to 40% too narrow, by our tests, and can be under half the real one."]}, "run_times": {"this_property": ["r²SCAN single point (24 atoms, 20 k-points): 20 s on 4 vCPUs (AMD EPYC).", "r²SCAN single point (24 atoms, 72 k-points): 12 s on 16 vCPUs (AMD EPYC).", "r²SCAN single point with band energies, 2 runs (24 atoms, 20 k-points): 14 s (bands at 15 k-points) and 22 s (bands at 43 k-points) on 16 vCPUs (AMD EPYC).", "r²SCAN single point with band energies, 2 runs (24 atoms, 20 k-points, bands at 7 k-points): 23 to 24 s each on 4 vCPUs (AMD EPYC).", "r²SCAN+SOC single point with band energies, 14 runs (24 atoms, 20 k-points): from 22 s (bands at 6 k-points) to 2.2 min (bands at 39 k-points) on 16 vCPUs, summing to 22 min.", "Gaussian-process model of a hybrid's correction to the bands, 3 runs: 2 to 3 s each on 4 vCPUs (AMD EPYC), summing to 7 s.", "HSE06+SOC single point with band energies, 5 runs (24 atoms, 10 k-points, bands at 6 k-points, light settings): 13 to 19 min each on 8 vCPUs (Intel Xeon), summing to 82 min.", "r²SCAN+SOC single point with band energies, 18 runs (24 atoms, 20 k-points): from 60 s to 5.4 min (both of those: bands at 44 k-points) on 16 vCPUs (Intel Xeon), summing to 51 min.", "BoltzTraP2, band interpolation and Boltzmann transport, 3 runs (24 atoms, 18 bands): from 17 s (1,185 irreducible k-points) to 19 s (770 irreducible k-points) on 4 vCPUs (AMD EPYC), summing to 53 s.", "Together these used 31 vCPU-hours."]}}